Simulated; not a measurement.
{"formula": "Tl4Dy3ScS8", "space_group": "R-3m", "property": "relaxed structure and formation energy", "method": {"name": "r²SCAN+rVV10", "program": "our DFT code"}, "notes": ["A learned potential took the relaxation's first steps, and DFT finished it. No distortion of lower symmetry was looked for, except any that an order of spins or orbitals brings, so the crystal may be unstable against one.", "The values with spin–orbit coupling rest on a further run, with no atom moved. All the others leave it out. In our tests on six compounds, our DFT code and VASP differed by 0.01 eV per atom on average in the coupling's effect on the formation energy.", "The hull is built from a list of measured and predicted phases of these elements, in the same method. Most of those were relaxed by a learned potential and then loosely by DFT, which in a few left the potential's cell as it was.", "A label such as Tl1 counts that element's sites, in the structure's order.", "Our list of phases has no other structure of this formula, so none was compared.", "Dy is calculated as trivalent, with its 4f electrons held in the core, so their moment and levels are left out. Its PAW file is pslibrary's, regenerated with an added f projector that was set by agreement with VASP.", "Holding 4f in the core leaves false steps in formation energy from one lanthanide to the next. The energy above the hull mostly cancels these steps. A frozen 4f shell overstates the lanthanides' contraction. In our r²SCAN tests against measured cells, insulators' volumes were typically 2% too large with Pr or Nd and 1 to 2% too small with Dy to Tm, against 0.5% too large with Y, La or Lu.", "The gap in r²SCAN+rVV10 is typically 20 to 30% too narrow, by our tests.", "With spin–orbit coupling a gap in r²SCAN+rVV10 is usually too narrow, so it needn't be nearer the real one than the gap without.", "Its values with spin–orbit coupling are our DFT code's without it, plus the changes that VASP finds in r²SCAN, since our DFT code can't add it with our PAW files that hold 4f electrons in the core."], "caution": "Some of these results are doubtful; see the notes after them.", "structure": {"cell": {"a": 7.864, "c": 22.359}, "sites": [["Tl", "3a", 0, 0, 0], ["Tl", "9e", 0.5, 0, 0], ["Dy", "9d", 0.5, 0, 0.5], ["Sc", "3b", 0, 0, 0.5], ["S", "6c", 0, 0, 0.2338], ["S", "18h", 0.1611, 0.8389, 0.5654]], "relaxed_in": "r²SCAN+rVV10", "before_relaxation": {"source": "a calculated one from the Alexandria database", "space_group": "R-3m", "cell": {"a": 7.954, "c": 22.537}, "sites": [["Tl", "3a", 0, 0, 0], ["Tl", "9e", 0.5, 0, 0], ["Dy", "9d", 0.5, 0, 0.5], ["Sc", "3b", 0, 0, 0.5], ["S", "6c", 0, 0, 0.2331], ["S", "18h", 0.161, 0.839, 0.5647]]}}, "values": {"formation_energy_eV_per_atom": -1.697, "energy_above_hull_meV_per_atom": 9, "band_gap_eV": 1.43, "density_g_per_cm3": 6.68, "volume_Å3_per_atom": 24.95, "magnetic_order_without_4f_moments": "none", "formation_energy_with_spin_orbit_eV_per_atom": -1.663, "band_gap_with_spin_orbit_eV": 1.28, "dimensions_of_bonding": 3, "is_polar": false, "nearest_neighbours_Å": {"Sc–S": 2.64, "Dy–S": 2.72, "Tl–S": 3.18}, "neighbours": {"Tl1": "6 S at 3.26 Å [TlS₆ octahedron, angles 77 to 103°]", "Tl2": "6 S at 3.18 Å [TlS₆ octahedron, angles 73 to 107°]", "Dy": "6 S (2 at 2.72 and 4 at 2.73 Å) [DyS₆ octahedron, angles 84 to 96°]", "Sc": "6 S at 2.64 Å [ScS₆ octahedron]", "S1": "3 Dy at 2.72 Å and 3 Tl at 3.18 Å", "S2": "1 Sc at 2.64 Å, 2 Dy at 2.73 Å and 3 Tl (2 at 3.18 and 1 at 3.26 Å)"}, "shortest_distances_of_other_pairs_Å": {"Tl–Tl": 3.93, "Dy–Dy": 3.93, "Dy–Sc": 3.93}, "lowest_mixture_of_other_formulas": [{"formula": "TlDyS2", "space_group": "R-3m", "share_of_atoms": 0.75, "formation_energy_eV_per_atom": -1.739, "structure_is_from": "the Materials Project"}, {"formula": "TlScS2", "space_group": "P6_3/mmc", "share_of_atoms": 0.25, "formation_energy_eV_per_atom": -1.608, "structure_is_from": "the Materials Project"}], "energy_above_that_mixture_meV_per_atom": 9}, "notes_on_the_results": {"notes": ["Through its 6 S, Tl1 shares edges with 6 Tl and 6 Dy, and corners with 6 Sc. Through its 6 S, Tl2 shares edges with 6 Tl, 4 Dy and 2 Sc, and corners with 6 Dy. Through its 6 S, Dy shares edges with 6 Tl, 4 Dy and 2 Sc, and corners with 6 Tl. Through its 6 S, Sc shares edges with 6 Tl and 6 Dy, and corners with 6 Tl.", "The formation energy is relative to hcp Tl, hcp Dy (taken without spin, though weak 5d moments would lower that metal by about 20 meV per atom in r²SCAN with 4f frozen), hcp Sc (ferromagnetic in r²SCAN+rVV10, unlike the real metal; the moments lower that metal by about 40 meV per Sc atom) and orthorhombic S₈.", "No moments survive from a start with parallel spins.", "Whether the band gap is direct is left open, since the calculated cell is nearly 4 copies of a smaller one, whose bands it folds together.", "In VASP's r²SCAN, the gap with spin–orbit coupling is 1.34 eV, against 1.48 eV without it. Its band edges weren't searched for again with spin–orbit coupling, so its gap with that may be too wide."], "on_the_method": {"known_error": "On compounds with a large volume per atom in our tests, it missed measured formation enthalpies by 0.06 eV per atom and volumes by 1.7% on average. Its competing phases and elements may have used any of our builds. Put on one zero, their energies agreed within 0.13 meV per atom in nine of ten, but about one magnetic run in fifty ended in another state."}}, "run_times": {"relaxation_and_ground_state": ["The learned potential PET-OMat, first guess at the structure, which DFT may not use (16 atoms): 6 s on 4 vCPUs (AMD EPYC).", "Our DFT code, r²SCAN+rVV10 single point (16 atoms, 25 k-points, spin-polarised): 13 s on 4 vCPUs (AMD EPYC).", "Our DFT code, r²SCAN+rVV10 relaxation, 2 runs (16 atoms): 8 s (25 k-points, 5 steps) and 11 s (100 k-points, 2 steps) on 16 vCPUs (Intel Xeon).", "Our DFT code, r²SCAN+rVV10 single point with band energies (16 atoms, 25 k-points, bands at 38 k-points): 9 s on 16 vCPUs (Intel Xeon).", "Our DFT code, r²SCAN+rVV10 single point with band energies (16 atoms, 25 k-points, bands at 6 k-points): 12 s on 4 vCPUs (Intel Xeon)."]}}